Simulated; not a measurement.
{"formula": "PaOsPO", "space_group": "P4/nmm", "property": "band gap", "method": {"name": "HSE06, without phonons or spin–orbit coupling, but for the values that name the coupling", "program": "dft", "known_error": "In our three tests on gaps that end in an empty f level, HSE06 without spin–orbit coupling lay 0 to 1.1 eV above the measured optical gap."}, "notes": ["In our tests on eight semiconductors of Ru or Ir, HSE06's gaps were 0.3 eV wider than measured on average, and r²SCAN's were the nearer in six.", "HSE06's band edges were sought on its k-mesh, at points where the ground state's bands lie at or near their edges, and where its own levels pointed to a narrower gap. So a place that symmetry doesn't fix is usually taken from those bands, and is only rough.", "The change that spin–orbit coupling makes to the gap is from HSE06 made self-consistent with it.", "Coordinates of k are in the reciprocal axes of the conventional cell.", "The remaining notes are on the crystal's structure and ground state.", "Few compounds of Pa have been made, so a missing competing phase is likelier than usual."], "caution": "Some of these results are doubtful; see the notes after them.", "structure": {"origin_choice": 2, "cell": {"a": 3.966, "c": 7.681}, "sites": [["Pa", "2c", 0.25, 0.25, 0.3301], ["Os", "2a", 0.75, 0.25, 0], ["P", "2c", 0.25, 0.25, 0.8384], ["O", "2b", 0.75, 0.25, 0.5]], "relaxed_in": "r²SCAN", "starting_structure": "a calculated one from the Alexandria database"}, "values": {"band_gap_eV": 0.58, "gap_type": "direct", "valence_top_at": "near k = (0.18, 0, 0.5)", "conduction_bottom_at": "near k = (0.18, 0, 0.5)", "least_direct_gap_eV": 0.58, "band_gap_with_spin_orbit_eV": 0.35, "gap_type_with_spin_orbit": "indirect, but nearly direct", "least_direct_gap_with_spin_orbit_eV": 0.38}, "ground_state": {"method": "r²SCAN", "program": "dft", "energy_above_hull_meV_per_atom": 0, "band_gap_eV": 0.06, "band_gap_with_spin_orbit_eV": 0.0, "magnetic_order": "none"}, "notes_on_the_results": {"notes": ["The conduction bands are as low at a point near k = (0.25, 0, 0.5), to within 0.01 eV.", "In so narrow a gap the coupling may have inverted the bands, which this calculation doesn't check.", "The remaining notes are on the crystal's structure and ground state.", "Spin–orbit coupling takes the ground state's density of states at the Fermi level from 0.00 to 0.08 per eV per atom."]}, "run_times": {"this_property": ["HSE06 single point with band energies, 4 runs (8 atoms, 128 k-points): from 49 s (bands at 1 k-point) to 2.3 min (bands at 12 k-points) on 16 vCPUs, summing to 6.4 min.", "HSE06 single point (8 atoms, 128 k-points): 21 s on 16 vCPUs (AMD EPYC).", "HSE06+SOC single point with band energies, 2 runs (8 atoms, 128 k-points): 3.5 min (bands at 1 k-point) and 4.2 min (bands at 3 k-points) on 16 vCPUs.", "Together these used 3.8 vCPU-hours."]}}